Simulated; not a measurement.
{"formula": "Hf6CoPt2", "space_group": "Amm2", "property": "optical response and colour of a metal", "method": {"name": "r²SCAN", "program": "dft", "known_error": "In our tests on 21 metals, its reflectance near 633 nm missed the measured one by 4 percentage points in the median, but by 19 to 28 in copper, TiN and AuAl₂, and in an earlier test by 38 in VN."}, "notes": ["The spectrum is that of independent particles, without local fields or spin–orbit coupling. The free electrons' damping isn't calculated, but taken as 0.1 eV. The transitions between bands are smeared by 0.1 eV, and their lifetimes, which would smooth peaks and dips, are left out.", "A reflectance is a flat surface's at normal incidence, and the colour is that of its mirror reflection in daylight. They and ε are means over polarisations. The film is free-standing and has that mean ε, and the sunlight is AM1.5G. The sphere is far smaller than the wavelength, and a value for a range is a mean over photon energy.", "The lowest plasmon is taken as the first energy at which ε₁ rises through zero with an ε₂ under 2, or under 5 if that zero is sharp. The strongest peak of energy loss can lie far higher. Over 8 eV ε₁ often grazes zero, so the plasmon can be many eV wide, and another zero could have counted. Its energy hasn't been tested against measurement.", "The remaining notes are on the crystal's structure and ground state.", "r²SCAN puts the magnetic metals Cr, Fe and Co too low in energy beside many of their compounds, so one that has been made can seem unstable, most of all where that element is among its competing phases."], "structure": {"cell": {"a": 3.372, "b": 13.681, "c": 7.443}, "sites": [["Hf", "2a", 0, 0, 0], ["Hf", "2b", 0.5, 0, 0.3557], ["Hf", "4d", 0, 0.192, 0.3516], ["Hf", "4e", 0.5, 0.1291, 0.6954], ["Co", "2a", 0, 0, 0.6222], ["Pt", "4e", 0.5, 0.1611, 0.0581]], "relaxed_in": "r²SCAN", "starting_structure": "a calculated one from the Alexandria database"}, "values": {"unscreened_plasma_energy_of_free_electrons_eV": 2.54, "least_unscreened_plasma_energy_over_polarisations_eV": 1.55, "polarisation_of_plasmon_and_onset": "along a", "lowest_plasmon_eV": 15.3, "interband_onset_eV": null, "reflectance_percent": {"450 nm": 51, "550 nm": 52, "633 nm": 55, "650 nm": 55}, "permittivity_at_633_nm": {"ε1": -1.6, "ε2": 19}, "interband_ε2": {"0.5 eV": 102, "0.75 eV": 64, "1 eV": 47, "1.25 eV": 33, "1.5 eV": 24, "2 eV": 18, "3 eV": 14, "5 eV": 10}, "plasmonic_quality_−ε1/ε2_at_633_nm": 0.08, "colour_CIELAB": {"L*": 77, "a*": 1, "b*": 2, "C*": 2}, "sunlight_absorbed_by_an_opaque_piece_percent": 41, "daylight_through_a_10_nm_film_percent": 25, "width_of_hyperbolic_range_eV": 0.0, "absorption_of_a_small_sphere_in_water_um2_per_um3": {"400 to 700 nm": 15, "700 to 1350 nm": 5.0}, "mean_interband_ε2_from_800_to_2500_nm": 50}, "ground_state": {"method": "r²SCAN", "program": "dft", "energy_above_hull_meV_per_atom": 90, "magnetic_order": "none"}, "notes_on_the_results": {"notes": ["The free electrons' plasma energy is 2.54 eV (3.8 along a, 1.5 along b and 1.6 along c). The plasmon is given for light polarised along a, where the crystal conducts best. That polarisation's ε₁ first rises through zero at 4.43 eV, but with an ε₂ of 8.4 that is too damped to count as a plasmon. The lowest zero that is sharp, or has little loss, is the plasmon at 15.30 eV.", "For light polarised along a, the ε₂ of the transitions between bands is already over 1 at 0.3 eV, the lowest energy that is looked at, so no onset is given. A clear window, in which it stays under 1 just above the plasmon, is looked for only where the plasmon lies under 5 eV.", "At 633 nm, by axis, ε is −7.3 + 20i along a, 3.6 + 19i along b and −1.2 + 19i along c. Depending on the polarisation, it reflects 61% along a, 50% along b and 54% along c, a contrast of 12 points by the unrounded values.", "The absorption of a small sphere of it in water has no strong, clear peak between 0.5 and 5 eV, but rises to 46 μm² per μm³ by 5 eV. The sphere's plasmon needs ε₁ near −3.5 and a small ε₂.", "From 1.63 eV to 3.46 eV, ε₁ is negative for one polarisation and positive for another, and that is the widest of several such stretches. But to count as hyperbolic it has to be larger in size than ε₂ in both, and no such range is 0.05 eV wide. Within that stretch it comes nearest at 1.88 eV, where ε is −8.5 + 21i along a, 3.9 + 18i along b and −1.5 + 20i along c."]}, "run_times": {"this_property": ["r²SCAN single point with independent-particle optics (9 atoms, 336 k-points, 84-point k-mesh for the optics, 203 bands, k·p interpolation between the k-points): 2.9 min on 4 vCPUs (Intel Xeon)."]}}